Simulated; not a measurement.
{"formula": "Ca2AuSi", "space_group": "P2_1/m", "property": "electric field gradients and quadrupole couplings", "method": {"name": "r²SCAN", "program": "dft", "known_error": "These runs use's own PAW data, which differ from the ground state's."}, "notes": ["The gradients are for atoms at rest. Vzz is the tensor's principal value of largest size. A coupling is the size of eQVzz/h, for the isotope's tabulated quadrupole moment Q (Stone, IAEA, INDC(NDS)-0833, 2021). A site's number counts its element's sites in the structure's order.", "Spin–orbit coupling is left out, which can move the gradients at and beside Au. In our tests it moved some heavy elements' by next to nothing, and Bi's in Bi₂Se₃ by over half."], "caution": "Some of these results are doubtful; see the notes after them.", "structure": {"cell": {"a": 5.732, "b": 4.428, "c": 8.282, "beta": 108.17}, "sites": [["Ca", "2e", 0.2121, 0.25, 0.4223], ["Ca", "2e", 0.7188, 0.25, 0.9331], ["Au", "2e", 0.1669, 0.25, 0.7784], ["Si", "2e", 0.653, 0.25, 0.285]], "relaxed_in": "r²SCAN", "starting_structure": "a calculated one from the Alexandria database"}, "values": {"sites": {"Ca1": {"Vzz_1e21_V_per_m2": -0.72, "asymmetry": 0.12, "isotope": "43Ca", "quadrupole_coupling_size_MHz": 0.71, "highest_NQR_line_MHz": 0.152}, "Ca2": {"Vzz_1e21_V_per_m2": -0.57, "asymmetry": 0.29, "isotope": "43Ca", "quadrupole_coupling_size_MHz": 0.564, "highest_NQR_line_MHz": 0.12}, "Au": {"Vzz_1e21_V_per_m2": 44.8, "asymmetry": 0.93, "Vzz_axis": "at 89° to its shortest bond (to Si)", "isotope": "197Au", "quadrupole_coupling_size_MHz": 592, "highest_NQR_line_MHz": 336}, "Si": {"Vzz_1e21_V_per_m2": 1.67, "asymmetry": 0.6}}}, "ground_state": {"method": "r²SCAN", "program": "dft", "energy_above_hull_meV_per_atom": 62, "magnetic_order": "none"}, "notes_on_the_results": {"notes": ["By Löwdin's projections in the DFT code, Au's d orbitals hold 9.62 electrons, and dxy + dx²−y² − (dxz + dyz)/2 − dz² is −0.06, with z along the axis of Vzz. These counts move charge from anions to cations, so they compare only between sites with like neighbours, and to about 0.03 electron. A positive imbalance makes Vzz more positive, but uneven p orbitals, which aren't counted, often outweigh it.", "The gradient at Au is less sure than the known error says. Those of linear gold(I) were 11 to 38% too small, and those of square-planar gold(III) up to 1.9 mm/s off, most of all where the measured one is near zero.", "At Ca1, Ca2 and Si, a coarser mesh of k-points may change the gradient by up to a quarter, or by 0.04 × 10²¹ V/m² where it is small.", "Where the asymmetry is near 1, Vzz's sign and axis say little."]}, "run_times": {"this_property": ["r²SCAN single point with electric field gradients (8 atoms, 2,040 k-points): 54 s on 16 vCPUs (Intel Xeon).", "r²SCAN single point with electric field gradients on a coarser k-mesh as a check (8 atoms, 968 k-points): 68 s on 4 vCPUs (Intel Xeon).", "r²SCAN single point (8 atoms, 480 k-points): 9 s on 16 vCPUs (AMD EPYC).", "Together these used 21 vCPU-minutes."]}}